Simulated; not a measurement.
{"formula": "ZnSnAsP", "space_group": "Cc", "property": "Seebeck coefficient against doping and temperature", "of": {"carriers": "electrons"}, "method": {"name": "Boltzmann equation at a constant relaxation time, on HSE06's bands with spin–orbit coupling, as our own script fitted them to its levels and r²SCAN's", "program": "The DFT code and BoltzTraP2 26.3.1", "known_error": "In our tests on 16 doped crystals with gaps under 1 eV in r²SCAN, it missed 66 measured coefficients by 20 μV/K in the median, and nine in ten by under 70."}, "notes": ["BoltzTraP2 interpolated the bands from 580 k-points that symmetry leaves distinct, and misses further points near the edges by about 1 meV.", "Each mass is that of one parabolic band with as many electrons and the same conductivity or Seebeck coefficient.", "The values without an axis are for grains of all orientations side by side. In so low a symmetry the axes are the conductivity's principal ones, which are found anew at each doping and temperature.", "While one sign of carrier conducts, the coefficient depends on how the relaxation time changes with energy, and not on its length. The second set of values has scattering in proportion to the density of states, which in doped crystals missed measurements by more, nearly always falling short, and sometimes had the wrong sign.", "Doping only moves the Fermi level in the static crystal's bands, which is crude at 10²¹ per cm³. Phonon drag and polarons are left out, and whether the crystal can be so doped or so heated isn't calculated."], "caution": "Some of these results are doubtful; see the notes after them.", "values": {"net_doping_per_cm3": [1e+18, 1e+19, 1e+20, 1e+21], "seebeck_coefficient_microvolt_per_K": {"300 K": [-181, -57, -75, null], "600 K": [-278, -132, -131, null], "900 K": [-391, -236, -184, null]}, "seebeck_coefficient_with_scattering_by_density_of_states_microvolt_per_K": {"300 K": [-132, -21, 42, null], "600 K": [-209, -51, 51, null], "900 K": [-273, -97, 25, null]}, "seebeck_coefficient_by_axis_microvolt_per_K": {"best conducting": {"300 K": [-181, -57, -74, null], "600 K": [-277, -131, -131, null], "900 K": [-389, -234, -184, null]}, "second": {"300 K": [-182, -57, -76, null], "600 K": [-278, -133, -133, null], "900 K": [-393, -239, -187, null]}, "third": {"300 K": [-181, -57, -75, null], "600 K": [-278, -133, -130, null], "900 K": [-391, -235, -179, null]}}, "conductivity_over_relaxation_time_1e18_per_ohm_m_s": {"300 K": [0.31, 2.5, 15, null], "600 K": [0.28, 2.3, 14, null], "900 K": [0.22, 1.9, 13, null]}, "conductivity_over_relaxation_time_by_axis_1e18_per_ohm_m_s": {"best conducting": {"300 K": [0.34, 2.8, 16, null], "600 K": [0.3, 2.5, 15, null], "900 K": [0.24, 2.1, 14, null]}, "second": {"300 K": [0.32, 2.6, 15, null], "600 K": [0.28, 2.3, 14, null], "900 K": [0.22, 1.9, 13, null]}, "third": {"300 K": [0.29, 2.3, 14, null], "600 K": [0.25, 2.1, 13, null], "900 K": [0.2, 1.7, 12, null]}}, "undoped_seebeck_coefficient_microvolt_per_K": {"600 K": -614, "900 K": -383}, "undoped_seebeck_coefficient_with_scattering_by_density_of_states_microvolt_per_K": {"600 K": -953, "900 K": -632}, "undoped_seebeck_coefficient_by_axis_microvolt_per_K": {"best conducting": {"600 K": -463, "900 K": -298}, "second": {"600 K": -672, "900 K": -411}, "third": {"600 K": -760, "900 K": -465}}, "undoped_conductivity_over_relaxation_time_1e18_per_ohm_m_s": {"600 K": 4.1e-05, "900 K": 0.0034}, "undoped_conductivity_over_relaxation_time_by_axis_1e18_per_ohm_m_s": {"best conducting": {"600 K": 4.9e-05, "900 K": 0.0039}, "second": {"600 K": 4e-05, "900 K": 0.0033}, "third": {"600 K": 3.5e-05, "900 K": 0.0029}}, "undoped_carriers_of_each_sign_per_cm3": {"600 K": 120000000000000.0, "900 K": 1.2e+16}, "fermi_level_above_the_conduction_band_bottom_eV": {"300 K": [0.03, 0.18, 0.42, null], "600 K": [-0.02, 0.15, 0.39, null], "900 K": [-0.12, 0.09, 0.33, null]}, "conductivity_mass_in_electron_masses": {"300 K": [0.09, 0.11, 0.19, null], "600 K": [0.1, 0.12, 0.2, null], "900 K": [0.13, 0.15, 0.22, null]}, "seebeck_mass_in_electron_masses": {"300 K": [0.081, 0.089, 0.56, null], "600 K": [0.092, 0.12, 0.55, null], "900 K": [0.15, 0.2, 0.6, null]}, "highest_power_factor_over_relaxation_time_1e10_W_per_m_K2_s": {"300 K": 11, "600 K": 38, "900 K": 78}, "doping_at_that_power_factor_per_cm3": {"300 K": 2e+20, "600 K": 3e+20, "900 K": 4e+20}, "seebeck_coefficient_at_that_power_factor_microvolt_per_K": {"300 K": -60, "600 K": -108, "900 K": -140}, "with_a_coefficient_of_at_least_100_microvolt_per_K": {"highest_power_factor_over_relaxation_time_1e10_W_per_m_K2_s": {"300 K": 1.1}, "doping_at_that_power_factor_per_cm3": {"300 K": 2e+18}, "seebeck_coefficient_at_that_power_factor_microvolt_per_K": {"300 K": -138}}, "gap_of_these_bands_eV": 1.14}, "structure": {"cell": {"a": 8.142, "b": 8.142, "c": 7.057, "beta": 125.21}, "sites": [["Zn", "4a", 0, 0.1351, 0], ["Sn", "4a", 0.0123, 0.3784, 0.5003], ["As", "4a", 0.1202, 0.1117, 0.7502], ["P", "4a", 0.1429, 0.3656, 0.2503]], "relaxed_in": "r²SCAN", "starting_structure": "a calculated one from the Open Quantum Materials Database"}, "ground_state": {"method": "r²SCAN", "program": "dft", "energy_above_hull_meV_per_atom": 2, "magnetic_order": "none"}, "notes_on_the_results": {"notes": ["The bands are r²SCAN's, corrected by a fit to HSE06's own levels at 56 k-points. Near the edges the fit misses a point that is left out of it by about 2 meV, on average.", "The bands have a gap of 1.14 eV, against a gap of 0.71 eV in r²SCAN with spin–orbit coupling.", "Within 0.3 eV of their bottom, the conduction bands have minima at Γ (one valley).", "The undoped values hang on the gap, and the coefficient above all on the assumption that electrons and holes have the same relaxation time. At 600 and 900 K they hold only for a perfect crystal, since a real one's defects can outnumber so few carriers. At 600 K the coefficient can be tens of μV/K off, since the sums count no state over 18 kT from the Fermi level. At 300 K the gap is too wide for the sums to give them.", "A null Seebeck coefficient at one doping is where the Fermi level would lie over 0.5 eV beyond the gap, which wasn't calculated.", "The highest power factor is sought among the dopings of 10¹⁷ to 10²¹ per cm³ that give the coefficient the carriers' own sign, and leave the Fermi level within 0.5 eV of the gap. At 300, 600 and 900 K it is still rising at one of those limits. At 300 K its coefficient is under 100 μV/K in size, so the carriers' own conduction of heat would leave a poor thermoelectric.", "The remaining notes are on the crystal's structure and ground state.", "At its size, the gap in r²SCAN is typically 20 to 40% too narrow, by our tests, and can be under half the real one."]}, "run_times": {"this_property": ["r²SCAN+SOC single point with band energies, 8 runs (8 atoms, 100 k-points): from 13 s (bands at 14 k-points) to 83 s (bands at 63 k-points) on 16 vCPUs (Intel Xeon), summing to 5.8 min.", "Gaussian-process model of a hybrid's correction to the bands, 3 runs: 2 s each on 4 vCPUs (AMD EPYC), summing to 6 s.", "HSE06+SOC single point with band energies, 2 runs (8 atoms, 16 k-points, light settings): 3.7 min (bands at 28 k-points) and 3.9 min (bands at 20 k-points) on 16 vCPUs (Intel Xeon).", "BoltzTraP2, band interpolation and Boltzmann transport (8 atoms, 14 bands, 580 irreducible k-points): 26 s on 4 vCPUs (AMD EPYC).", "BoltzTraP2, band interpolation and search for valleys (8 atoms, 14 bands, 580 irreducible k-points): 25 s on 4 vCPUs (AMD EPYC).", "Together these used 3.6 vCPU-hours."]}}